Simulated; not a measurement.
{"material": "P4₂/ncm AuBr(001) on P4₂/mnm GeO₂(100)", "family": "junctions of semiconductors and insulators", "design": {"substrate": "GeO2", "film": "AuBr", "fit": 1}, "method": "One abrupt interface between two stoichiometric slabs in vacuum, at 0 K, with the film strained to the substrate. Indices are on the axes of each space group's standard setting. Each crystal was relaxed beforehand in r²SCAN+rVV10 in VASP. The learned potential PET-MAD ranked its faces and endings, and with D3 chose the arrangement, and but for magnetic metals and some other magnets set the film's thinning and inner displacements and each slab's far face, which DFT holds as they are. r²SCAN+rVV10 in our DFT code (PAW, 480 eV, dipole correction) relaxed up to 6 Å on each side of the interface, and the same atoms of each slab alone, for up to three pairs of endings. The values are those of the pair with the highest work of separation less the cost of its two cuts, which is the potential's less what the bare slabs gain in DFT. Band edges are those of the unstrained bulk crystals in HSE06, plus any spin–orbit shift from r²SCAN in VASP, lined up by the atoms' potentials in each slab's middle, and followed to the interface along any field there.", "check_against_measurements": {"summary": "The valence offsets were compared with published measurements on 103 pairs, whatever face was measured, and the conduction offsets on 40, many of them derived from measured gaps. They were 0.91 and 0.93 eV off (root mean square). Half of the valence offsets were within 0.38 eV, but 19 missed by over 1 eV, and the worst by 3.9 eV. Sorted afterwards, those with a face that is said to be made neutral by a partly filled plane, or with a warning of a field, did no better than predicting no change, and those with a gap of over 6 eV were about 1.2 eV off. The work and the dipole are unchecked. About a fifth of the library was added after this comparison: most of its magnets, ordered alloys and semimetals, every crystal of over 24 atoms, and those with Pr, Nd or a noble gas.", "properties": {"valence offset": {"bar": "missed, with a mean error in a change of 0.92 eV, against a bar of 0.35 and 1.76 for predicting no change", "least_change_taken_as_resolved": "0.95 eV"}, "conduction offset": {"bar": "missed, with a mean error in a change of 0.70 eV, against a bar of 0.35 and 1.42 for predicting no change", "least_change_taken_as_resolved": "0.95 eV"}}}, "warnings": ["Nothing tests how far the two crystals would react in time, or whether this interface could be grown. Other faces, endings or oxygen contents can give very different values."], "caution": "Some of these results are doubtful; see the notes after them.", "substrate": {"formula": "GeO2", "space_group": "P4_2/mnm", "lattice_lengths_A": [4.4, 4.4, 2.875], "face": "(100)", "cells_in_the_ending": 1, "outer_planes_before_relaxing": "O, Ge at 0.9 Å, O at 1.7 Å, O at 2.2 Å", "on_the_relaxed_bare_face": "each element's outermost atom lies at a depth of 0.0 Å for O and 1.0 Å for Ge", "hse06_gap_eV": 3.75, "r2scan_rvv10_gap_without_spin_orbit_coupling_eV": 2.51, "spin_orbit_coupling_included": true, "bare_ionisation_energy_eV": 9.57, "bare_electron_affinity_eV": 5.82}, "film": {"formula": "AuBr", "space_group": "P4_2/ncm", "lattice_lengths_A": [4.184, 4.184, 12.564], "face": "(001)", "cells_in_the_ending": 1, "outer_planes_before_relaxing": "Br, Au₂ at 2.0 Å", "on_the_relaxed_bare_face": "each element's outermost atom lies at a depth of 0.0 Å for Br and 2.0 Å for Au", "note": "The lattice lengths are the unstrained crystal's, and the bare levels the strained film's.", "hse06_gap_eV": 2.5, "r2scan_rvv10_gap_without_spin_orbit_coupling_eV": 1.82, "spin_orbit_coupling_included": true, "bare_ionisation_energy_eV": 5.83, "bare_electron_affinity_eV": 3.33}, "fit": "3 cells of AuBr(001) on 4 of GeO₂(100), with [110] along [001], in 50.6 Å² and 132 atoms; the film is strained by −0.9% and −2.8% in the plane and +2.2% along its normal", "values": {"valence_offset_eV": 3.46, "conduction_offset_eV": 2.21, "work_of_separation_J_per_m2": 0.19, "shortest_distance_across_A": 3.24, "interface_dipole_eV": -0.28, "alignment": "staggered (type II), with the lower conduction edge in GeO₂ and the higher valence edge in AuBr"}, "standard_errors": {"valence_offset_eV": 0.2, "conduction_offset_eV": 0.2, "interface_dipole_eV": 0.2}, "definitions": {"valence_offset_eV": "The film's valence edge less the substrate's.", "conduction_offset_eV": "The film's conduction edge less the substrate's.", "work_of_separation_J_per_m2": "The energy to part the interface into two relaxed slabs, with the film still strained.", "shortest_distance_across_A": "The shortest distance between an atom of the substrate and one of the film.", "interface_dipole_eV": "How far joining raises the film's levels against the substrate's, from where a common vacuum level puts them.", "standard_errors": "Rough allowances for tied endings, a field in a slab, charge in r²SCAN's bands or a semimetal's gap on the k-mesh. They aren't statistical, and leave out the method's own error."}, "search": ["the learned potential PET-MAD, with D3's dispersion, relaxed 32 placings, and has a work of separation of 0.24 J/m² for this one", "GeO₂ ends, before relaxing and in one cell of its face, in O, Ge at 0.9 Å, O at 1.7 Å, O at 2.2 Å", "AuBr ends, before relaxing and in one cell of its face, in Br, Au₂ at 2.0 Å"], "other_endings": [], "bonding": "shortest distance across 3.24 Å (Br–O, the film's atom first); contacts within 1.17 times their covalent radii and 0.7 Å of both atoms' shortest: none", "structure": {"cell_A": [[-5.751, 0.0, 0.0], [-2.875, -8.799, 0.0], [0.0, 0.0, 50.4]], "symbols": "O Ge O O Ge O O Ge O O Ge O O Ge O O Ge O O Ge O O Ge O O Ge O O Ge O O Ge O O Ge O O Ge O O Ge O O Ge O O Ge O O Ge O O Ge O O Ge O O Ge O O Ge O O Ge O O Ge O O Ge O O Ge O O Ge O O Ge O O Ge O O Ge O O Ge O O Ge O O Ge O Br Au Au Br Br Au Au Br Br Au Au Br Br Au Au Br Br Au Au Br Br Au Au Br Br Au Au Br Br Au Au Br Br Au Au Br", "substrate_atoms": 96, "positions_from_the_learned_potential_A": [[-5.75, -2.8, 6.72], [-4.31, -2.27, 7.69], [-5.75, -1.2, 8.46], [-4.31, -3.48, 9.08], [-5.75, -4.4, 9.89], [-4.31, -0.85, 10.74], [-5.75, -3.05, 11.24], [-4.31, -2.2, 12.1], [-5.75, -1.34, 12.95], [-4.31, -3.54, 13.44], [-5.75, -4.4, 14.3], [-4.31, -0.86, 15.15], [-5.75, -3.06, 15.64], [-4.31, -2.2, 16.5], [-5.75, -1.34, 17.35], [-4.31, -3.54, 17.84], [-5.75, -4.4, 18.69], [-4.31, -0.85, 19.56], [-5.75, -3.05, 20.06], [-4.31, -2.2, 20.89], [-5.75, -1.28, 21.72], [-4.31, -3.39, 22.33], [-5.75, -4.47, 23.09], [-4.31, -0.59, 24.08], [-2.88, -2.8, 6.72], [-1.44, -2.27, 7.69], [-2.88, -1.2, 8.46], [-1.44, -3.48, 9.08], [-2.88, -4.4, 9.89], [-1.44, -0.85, 10.74], [-2.88, -3.05, 11.24], [-1.44, -2.2, 12.1], [-2.88, -1.34, 12.95], [-1.44, -3.54, 13.44], [-2.88, -4.4, 14.3], [-1.44, -0.86, 15.15], [-2.88, -3.06, 15.64], [-1.44, -2.2, 16.5], [-2.88, -1.34, 17.35], [-1.44, -3.54, 17.84], [-2.88, -4.4, 18.69], [-1.44, -0.85, 19.56], [-2.87, -3.05, 20.06], [-1.44, -2.2, 20.89], [-2.87, -1.28, 21.72], [-1.44, -3.39, 22.33], [-2.87, -4.47, 23.09], [-1.43, -0.6, 24.08], [-5.75, -7.2, 6.72], [-4.31, -6.67, 7.69], [-5.75, -5.6, 8.46], [-4.31, -7.88, 9.08], [-5.75, -8.8, 9.89], [-4.31, -5.25, 10.74], [-5.75, -7.45, 11.24], [-4.31, -6.6, 12.1], [-5.75, -5.74, 12.95], [-4.31, -7.94, 13.44], [-2.88, 0.0, 14.3], [-4.31, -5.26, 15.15], [-5.75, -7.46, 15.64], [-4.31, -6.6, 16.5], [-5.75, -5.74, 17.35], [-4.31, -7.94, 17.84], [-2.88, 0.0, 18.69], [-4.31, -5.25, 19.56], [-5.75, -7.45, 20.06], [-4.31, -6.59, 20.89], [-5.75, -5.68, 21.73], [-4.31, -7.79, 22.33], [-2.87, -0.08, 23.09], [-4.31, -4.98, 24.09], [-2.88, -7.2, 6.72], [-7.19, -6.67, 7.69], [-2.88, -5.6, 8.46], [-7.19, -7.88, 9.08], [-2.88, -8.8, 9.89], [-7.19, -5.25, 10.74], [-2.88, -7.45, 11.24], [-7.19, -6.6, 12.1], [-2.88, -5.74, 12.95], [-7.19, -7.94, 13.44], [0.0, 0.0, 14.3], [-7.19, -5.26, 15.15], [-2.88, -7.46, 15.64], [-7.19, -6.6, 16.5], [-2.88, -5.74, 17.35], [-7.19, -7.94, 17.84], [0.0, 0.0, 18.69], [-7.19, -5.25, 19.56], [-2.87, -7.45, 20.06], [-7.19, -6.59, 20.89], [-2.87, -5.68, 21.73], [-7.19, -7.8, 22.33], [-5.75, -0.07, 23.09], [-7.19, -4.98, 24.09], [-2.97, -5.8, 43.68], [-2.97, -7.26, 41.66], [-5.85, -7.27, 41.66], [-2.97, -8.73, 39.66], [-2.97, -5.79, 37.31], [-4.4, -8.73, 35.28], [-4.41, -5.79, 35.28], [-2.97, -8.73, 33.25], [-2.97, -5.75, 30.88], [-2.98, -7.25, 28.91], [-5.85, -7.27, 28.91], [-2.99, -8.72, 26.93], [-5.85, -8.73, 43.68], [-2.97, -1.4, 41.66], [-5.85, -1.4, 41.66], [-2.97, -2.87, 39.66], [-5.85, -8.73, 37.31], [-4.4, -2.86, 35.28], [-7.28, -8.73, 35.28], [-2.97, -2.87, 33.25], [-5.85, -8.77, 30.89], [-2.98, -1.4, 28.85], [-5.85, -1.4, 28.91], [-2.99, -2.85, 26.83], [-5.85, -2.87, 43.68], [-5.85, -4.33, 41.66], [-2.97, -4.33, 41.66], [-5.85, -5.8, 39.66], [-5.85, -2.86, 37.31], [-7.28, -5.79, 35.28], [-1.53, -2.86, 35.28], [-5.85, -5.8, 33.25], [-5.85, -2.88, 30.91], [-5.85, -4.34, 28.89], [-2.98, -4.31, 28.84], [-5.86, -5.81, 26.91]], "relaxed_positions_A": [[-5.75, -2.8, 6.72], [-4.31, -2.27, 7.69], [-5.75, -1.2, 8.46], [-4.31, -3.48, 9.08], [-5.75, -4.4, 9.89], [-4.31, -0.85, 10.74], [-5.75, -3.05, 11.24], [-4.31, -2.2, 12.1], [-5.75, -1.34, 12.95], [-4.31, -3.54, 13.44], [-5.75, -4.4, 14.3], [-4.31, -0.86, 15.15], [-5.75, -3.06, 15.64], [-4.31, -2.2, 16.5], [-5.75, -1.34, 17.35], [-4.31, -3.54, 17.84], [-5.75, -4.4, 18.69], [-4.31, -0.86, 19.54], [-5.75, -3.06, 20.05], [-4.31, -2.2, 20.89], [-5.75, -1.28, 21.7], [-4.31, -3.4, 22.32], [-5.75, -4.48, 23.09], [-4.31, -0.62, 24.05], [-2.88, -2.8, 6.72], [-1.44, -2.27, 7.69], [-2.88, -1.2, 8.46], [-1.44, -3.48, 9.08], [-2.88, -4.4, 9.89], [-1.44, -0.85, 10.74], [-2.88, -3.05, 11.24], [-1.44, -2.2, 12.1], [-2.88, -1.34, 12.95], [-1.44, -3.54, 13.44], [-2.88, -4.4, 14.3], [-1.44, -0.86, 15.15], [-2.88, -3.06, 15.64], [-1.44, -2.2, 16.5], [-2.88, -1.34, 17.35], [-1.44, -3.54, 17.84], [-2.88, -4.4, 18.69], [-1.44, -0.86, 19.54], [-2.88, -3.06, 20.05], [-1.44, -2.2, 20.89], [-2.88, -1.28, 21.7], [-1.44, -3.4, 22.32], [-2.88, -4.48, 23.09], [-1.44, -0.63, 24.05], [-5.75, -7.2, 6.72], [-4.31, -6.67, 7.69], [-5.75, -5.6, 8.46], [-4.31, -7.88, 9.08], [-5.75, -8.8, 9.89], [-4.31, -5.25, 10.74], [-5.75, -7.45, 11.24], [-4.31, -6.6, 12.1], [-5.75, -5.74, 12.95], [-4.31, -7.94, 13.44], [-2.88, 0.0, 14.3], [-4.31, -5.26, 15.15], [-5.75, -7.46, 15.64], [-4.31, -6.6, 16.5], [-5.75, -5.74, 17.35], [-4.31, -7.94, 17.84], [-2.88, 0.0, 18.69], [-4.31, -5.26, 19.54], [-5.75, -7.46, 20.05], [-4.31, -6.6, 20.9], [-5.75, -5.68, 21.71], [-4.31, -7.8, 22.32], [-2.88, -0.08, 23.09], [-4.31, -5.01, 24.06], [-2.88, -7.2, 6.72], [-7.19, -6.67, 7.69], [-2.88, -5.6, 8.46], [-7.19, -7.88, 9.08], [-2.88, -8.8, 9.89], [-7.19, -5.25, 10.74], [-2.88, -7.45, 11.24], [-7.19, -6.6, 12.1], [-2.88, -5.74, 12.95], [-7.19, -7.94, 13.44], [0.0, 0.0, 14.3], [-7.19, -5.26, 15.15], [-2.88, -7.46, 15.64], [-7.19, -6.6, 16.5], [-2.88, -5.74, 17.35], [-7.19, -7.94, 17.84], [0.0, 0.0, 18.69], [-7.19, -5.26, 19.54], [-2.88, -7.46, 20.05], [-7.19, -6.6, 20.9], [-2.88, -5.68, 21.71], [-7.19, -7.8, 22.32], [-5.75, -0.08, 23.09], [-7.19, -5.01, 24.06], [-2.98, -5.8, 43.69], [-2.98, -7.26, 41.67], [-5.86, -7.27, 41.67], [-2.98, -8.73, 39.67], [-2.98, -5.79, 37.32], [-4.41, -8.73, 35.29], [-4.41, -5.79, 35.29], [-2.98, -8.73, 33.26], [-2.98, -5.73, 30.88], [-2.98, -7.24, 28.92], [-5.85, -7.28, 28.91], [-2.99, -8.71, 26.92], [-5.86, -8.73, 43.69], [-2.98, -1.4, 41.67], [-5.86, -1.4, 41.67], [-2.98, -2.87, 39.67], [-5.85, -8.73, 37.32], [-4.41, -2.86, 35.29], [-7.29, -8.73, 35.29], [-2.98, -2.87, 33.26], [-5.85, -8.78, 30.89], [-2.98, -1.41, 28.84], [-5.85, -1.4, 28.9], [-2.99, -2.85, 26.8], [-5.86, -2.87, 43.69], [-5.85, -4.33, 41.67], [-2.98, -4.33, 41.67], [-5.86, -5.8, 39.67], [-5.85, -2.86, 37.32], [-7.29, -5.79, 35.29], [-1.54, -2.86, 35.29], [-5.85, -5.8, 33.26], [-5.85, -2.88, 30.9], [-5.86, -4.34, 28.89], [-2.98, -4.31, 28.83], [-5.86, -5.83, 26.9]], "largest_force_eV_per_A": 0.038}, "notes_on_the_results": {"warnings": ["In r²SCAN's narrower gaps the two crystals' bands overlap, so charge that passes between them may make the offsets too small.", "The calculated cell of AuBr differs in shape from its measured one by over 5%, so the fit and the strains may not be the real crystal's."]}, "run_times": ["structure search with the learned potential PET-MAD and D3 (132 atoms): 429 s on 16 vCPUs (AMD EPYC).", "r²SCAN+rVV10 potentials and edges of a bulk crystal in our DFT code, 2 runs (6 to 8 atoms): 4 to 5 s each on 16 vCPUs (AMD EPYC).", "HSE06 band edges of a bulk crystal in our DFT code, 2 runs (6 to 8 atoms): 5 to 9 s each on 16 vCPUs (AMD EPYC).", "r²SCAN+rVV10 relaxation of a slab in our DFT code, 3 runs (36 to 132 atoms): 52 to 765 s each on 16 vCPUs (AMD EPYC, Intel Xeon).", "r²SCAN+rVV10 single point of a slab in our DFT code, 3 runs (36 to 132 atoms): 55 to 187 s each on 16 vCPUs (AMD EPYC, Intel Xeon)."]}